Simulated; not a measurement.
{"formula": "LiHgZn2F8", "space_group": "Cmmm", "property": "magnetic ordering temperature, exchange couplings and magnons", "method": {"name": "r²SCAN fit to collinear orders' energies, with a classical Monte Carlo", "program": "The DFT code and UppASD 6.0.2", "known_error": "Our tests had too few crystals with such spins to give its error."}, "notes": ["These values belong to the calculated collinear order, which may well not be the real one, and another order would have others.", "The couplings are from the energies of collinear orders, with the relaxed crystal held. 10 runs were made, in cells of up to 24 atoms. The k-meshes have 64 to 72 points.", "They are fitted to E = −Σ J e·e over pairs of unit vectors, so a positive J favours parallel spins. There are 5 couplings, out to 9.2 Å, which take in those of longer bonds. The fit has no separate term for one bond within that reach, at 7.12 Å, so its coupling is either missing or taken in by others. They have as many terms as there are energies, so nothing tests the fit.", "The Curie–Weiss temperature is much rougher than an ordering temperature, and can have the wrong sign where couplings compete.", "A coupling's neighbours are the number of such pairs that an atom of its first site has, on average.", "With the same couplings, quantum spins S would have mean-field and Curie–Weiss temperatures (S + 1)/S times as large as these classical ones.", "The values leave out spin–orbit coupling.", "The remaining notes are on the crystal's structure and ground state.", "r²SCAN can choose the wrong magnetic order, or give one to a crystal that really has none."], "caution": "Some of these results are doubtful; see the notes after them.", "values": {"neel_temperature_K": 17, "mean_field_temperature_K": 44, "curie_weiss_temperature_K": -40, "model_keeps_the_order": true, "magnon_bandwidth_meV": 23, "fastest_magnon_speed_km_per_s": 21, "mean_spins_with_what_they_induce_μB": {"Hg": 1.0}, "chief_couplings": [{"pair": "Hg–Hg", "distance_Å": 4.93, "neighbours": 4, "spins": "half opposed", "J_meV": -0.03}, {"pair": "Hg–Hg", "distance_Å": 6.18, "neighbours": 2, "spins": "opposed", "J_meV": -1.06}, {"pair": "Hg–Hg", "distance_Å": 6.8, "neighbours": 2, "spins": "opposed", "J_meV": -4.39}, {"pair": "Hg–Hg", "distance_Å": 7.9, "neighbours": 8, "spins": "half opposed", "J_meV": 0.05}, {"pair": "Hg–Hg", "distance_Å": 9.19, "neighbours": 4, "spins": "parallel", "J_meV": 0.11}]}, "structure": {"cell": {"a": 6.804, "b": 7.123, "c": 6.179}, "sites": [["Li", "2a", 0, 0, 0], ["Hg", "2d", 0, 0, 0.5], ["Zn", "4l", 0, 0.5, 0.2387], ["F", "4i", 0, 0.3116, 0], ["F", "4j", 0, 0.327, 0.5], ["F", "8o", 0.1995, 0, 0.2383]], "relaxed_in": "r²SCAN", "starting_structure": "a calculated one from the Alexandria database"}, "ground_state": {"method": "r²SCAN", "program": "dft", "energy_above_hull_meV_per_atom": 34, "magnetic_order": "antiferromagnetic"}, "notes_on_the_results": {"notes": ["No d or f shell in it has a moment of over 0.25 μB, so the model takes the atoms with the largest moments for its spins. Such moments needn't act as rigid spins, so its temperatures may be far off.", "All of one atom's couplings add up to: Hg +11.3 meV. In such a sum each counts as positive where it favours this order. In the model, parallel spins lie 11 meV per spin above this order, with the structure held.", "In the model this order is stable against every small turn, so no spiral, canting or other order lies lower.", "In one direction its order has next to no stiffness, since its layers or chains are hardly coupled or since couplings cancel, and a lone layer or chain of such spins never quite orders. So the Monte Carlo's figure is only an estimate: the temperature at which the order spreads across the finite sample that was simulated, or across one of its layers. Whether and where the real crystal orders would depend on its anisotropy and on quantum fluctuations, which are left out.", "The magnons are from linear spin-wave theory without anisotropy. The long waves' speed in the slowest direction couldn't be settled.", "The remaining notes are on the crystal's structure and ground state.", "In r²SCAN, a gap as narrow as this crystal's is often half the real one, or less."]}, "run_times": {"this_property": ["r²SCAN single point, 10 runs (24 atoms, spin-polarised): from 8 s to 15 s (both of those: 72 k-points) on 16 vCPUs (Intel Xeon), summing to 2.1 min.", "UppASD, classical Heisenberg Monte Carlo temperature scan with the model's ground state and spin waves (2 spins and 20 couplings per cell, supercells of some thousands of spins): 23 s on 16 vCPUs (Intel Xeon).", "Together these used 40 vCPU-minutes."]}}